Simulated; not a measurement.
{"property": "capture of carriers at a defect's level", "host": "monoclinic ZrO₂", "formula": "ZrO2", "space_group": "P2_1/c", "defect": "Co on a site of Zr", "symbol": "Co_Zr", "level": "(0/-1)", "series": ["Capture at the levels of Co_Zr in monoclinic ZrO₂", "Capture at the (0/-1) level of Co_Zr in monoclinic ZrO₂, alone and with a neighbouring defect", "Capture at the (0/-1) level of defects on a site of Zr in monoclinic ZrO₂", "Capture at the (0/-1) level of Co on a cation's site, in several hosts"], "method": "Every value is calculated by DFT, and not measured, in our plane-wave PAW DFT code. Each is under its method's name: the screened hybrid HSE06; DD-r²SCAN, which is r²SCAN with a share of 1/ε∞ = 0.206 of unscreened exact exchange; the middle-range hybrid HISS; or plain r²SCAN, whose gap is too narrow. The cell has 144 sites, on r²SCAN's lattice, with one mean-value k-point and smooth cutoffs centred on 510 eV (HSE06 and HISS) and 540 eV (DD-r²SCAN and r²SCAN). Each charge's start came from a search of many sites, shapes and spins in r²SCAN and HSE06. HSE06 relaxed those starts. To find two states that a downhill path joins, one charge's structure is then given the other charge and relaxed. Each method relaxed both states at those spins, and followed each along the line through the minima, with closed shells kept unpolarised. Lower electronic states were searched for at both minima's structures, and not at the other points. The points take a looser SCF tolerance than the default, which moved a test's energy by under 0.2 meV. Where the carrier leaves its orbital on the defect, the difference of the two curves is extended as a straight line. Levels have Kumagai and Oba's correction (Phys. Rev. B 89, 195205), and count from that method's own band edges. The ions beyond the cell are added, as a second vibration that a point charge displaces, to the relaxation energies, Huang–Rhys factors, light, barriers and cross-sections. Cross-sections follow Alkauskas, Yan and Van de Walle (Phys. Rev. B 90, 075202), on each method's anharmonic curves. All take HSE06's electron–phonon coupling with the bands within 26 meV of the edge, uncorrected for the cell's charge, and a point charge's Sommerfeld factor at HSE06's harmonic mean mass. That analysis is by our own code. There is no spin–orbit coupling, dispersion term, vibrational entropy or narrowing of the gap by vibrations.", "lab_check": {"result": "This kind missed most of the marks that were set before it was compared with measurements. Only its levels passed. The figures are HSE06's, mostly for Si, Ge and GaN, and no gate oxide or silicon nitride was checked.", "levels": "Passed in HSE06 and DD-r²SCAN, and missed in the other two. 55 of 57 were found, and missed by 0.13 eV on average (10% of the gap), and by up to 0.67. DD-r²SCAN's missed by 0.13, HISS's by 0.18 and r²SCAN's by 0.28. Differences within a host missed by 0.14 eV, which is 90% of their mean size, though those over 0.2 eV had the right sign in 93% of pairs. The only three in oxides (Ga₂O₃ and ZnO) were all about 0.4 eV too shallow (34 to 71% of their depth). HSE06's gaps of GaN and AlN are 8% too narrow, and the other hybrids' 5 to 16% too wide. Oxides' gaps may be further off.", "relaxation_energies": "Missed. 20 were too large by 0.17 eV on average (53% of the measured mean), as an offset and not a factor, and the other hybrids' were larger still. In GaN about 0.07 eV of that comes from how the measured ones are defined. Changes within a host were good to 28%, and those over 0.1 eV had the right sign in 96% of pairs. Ten phonon energies were 37% too low, largely as they leave out the ions beyond the cell.", "light": "Missed. All 16 energies were too low, by 0.45 eV on average (17%; DD-r²SCAN's missed by 12% and HISS's by 11%) and by up to 1.3 in ZnO, though changes over 0.2 eV within a host all had the right sign. Ten widths in GaN were within 11% on average, but their order was unreliable.", "cross_sections": "Missed badly. 30 of 44 got a value. The 16 that release under three times their relaxation energy were off by a median factor of 10, and by up to 10⁵. The other 14 were off by a median factor of about 6,000, and by up to 10¹⁰ or more, nearly all too low, as were all 7 at attractive centres.", "barriers": "Missed. The cross-sections' own had a value for only 11, which missed by 0.02 eV on average, or as much as their size. Of the 16 classical barriers on the curves, 8 were under 0.1 eV, and the rest were 0.12 to 2.3 eV. So a high barrier or a small cross-section here doesn't show that the real capture is slow."}, "known_error": "A random sample, of 69 levels of 25 defects, was repeated in HSE06 in a cell about twice as large, at one k-point. In gaps over 2 eV the levels moved by 0.3% of the gap on average, the relaxation energies by 1.5% of their mean and the barriers by 5% of theirs. In narrower gaps those were 1.3%, 7% and 27%, the last mostly in a few cases. Cross-sections typically moved under twofold, but at worst by over 10⁵ (in Ge). By the later, fuller set of those repeats, about one in nine distances between the minima, and one in seven Huang–Rhys factors, moved by 10% or more. Searching 26 crossings in all coordinates changed their barriers by about 20% of their mean, and lowered 5 by over 0.1 eV. In a small cell, VASP's HSE06 repeated 172 sums of the two relaxation energies to 0.3% of their mean in the wider gaps, and to 0.5% in the narrower. In one more it ended in another electronic state, and was 55% higher. A barrier that rests on an extended curve is rough. Searching 47 defects again, with three times the random moves, found a state that was over 0.1 eV lower at 5 of their 154 stable charges (3%), all in oxides.", "definitions": "Q is the mass-weighted distance along the straight line from the higher charge's minimum (x = 0) to the lower's (x = 1). A charge's relaxation energy is its energy at the other's structure above its own minimum. Its phonon energy is from the cell's curvature along Q about that minimum, and its Huang–Rhys factor counts the phonons in its relaxation. A barrier on the curves is the least classical energy at which the two states meet, with the carrier at its band's edge. Tunnelling or a crossing off the line can make a real activation energy far lower, and a repulsive centre's field adds to it. Marcus's is (released − λ)²/4λ, for the mean relaxation energy λ, where the two are within twofold. A capture is inverted if it releases more than the final charge's relaxation energy. Light's energies are vertical ones, between the level and that band's edge. They're given where they lie in the gap and both charges keep the carrier on the defect, and don't show that it glows. A width is at half height, for a Gaussian. It takes one vibration along the line for all those in the cell, and so is narrower than they would give wherever soft and stiff ones both take part. A cross-section is for direct capture by many phonons alone, into one final structure, and is the coefficient over √(3kT/m), with the density-of-states mass. It leaves out capture through excited or hydrogen-like states, other vibrations, Auger capture and light, so a real one can be far larger. The carrier is taken to be in its band, though many oxides trap holes by themselves. A host's atom between the sites, with an empty site beside it, has sometimes just swung aside by about 1 Å, with its bonds whole. A small v is a vacancy.", "notes_with_values_in_HSE06_unless_they_name_another_method": ["In this host HSE06 traps a hole with no defect, about 0.18 eV from its band's edge. So a defect binds one only by as much as its level is deeper than that.", "Some of these results are doubtful; see the notes after them."], "band_gap_eV": {"HSE06": 5.29, "DD-r²SCAN": 6.01, "HISS": 6.14, "r²SCAN": 4.15}, "level_above_valence_band_eV": {"HSE06": 0.9, "DD-r²SCAN": 1.34, "HISS": 1.47, "r²SCAN": 0.61}, "distance_between_the_minima_u½Å": {"HSE06": 2.93, "DD-r²SCAN": 2.92, "HISS": 3.11, "r²SCAN": 1.55}, "longest_move_of_an_atom_Å": {"HSE06": 0.26, "DD-r²SCAN": 0.24, "HISS": 0.27, "r²SCAN": 0.12}, "part_of_each_relaxation_energy_from_ions_beyond_the_cell_eV": 0.27, "states": [{"charge": 0, "net_spin_μB": 5, "structure_in_HSE06": "One Co lies 0.33 Å from a 7-fold site of Zr, with 6 O at 1.84 to 2.15 Å.", "relaxation_is_a_rough_one_from_an_extended_curve_in": "HSE06 and DD-r²SCAN", "relaxation_energy_eV": {"HSE06": 1.08, "DD-r²SCAN": 1.23, "HISS": 1.43, "r²SCAN": 0.62}, "phonon_energy_meV": {"HSE06": 31, "DD-r²SCAN": 32, "HISS": 33, "r²SCAN": 37}, "Huang_Rhys_factor": {"HSE06": 29.0, "DD-r²SCAN": 33.0, "HISS": 38.0, "r²SCAN": 13.0}}, {"charge": -1, "net_spin_μB": 4, "structure_in_HSE06": "One Co lies on a 7-fold site of Zr, with 6 O at 1.88 to 2.32 Å.", "relaxation_energy_eV": {"HSE06": 1.31, "DD-r²SCAN": 1.36, "HISS": 1.47, "r²SCAN": 0.67}, "phonon_energy_meV": {"HSE06": 34, "DD-r²SCAN": 35, "HISS": 34, "r²SCAN": 37}, "Huang_Rhys_factor": {"HSE06": 34.0, "DD-r²SCAN": 35.0, "HISS": 38.0, "r²SCAN": 14.0}}], "electron_capture": {"reaction": "Co_Zr(0) + e⁻ → Co_Zr(-1)", "centre": "neutral", "energy_released_eV": {"HSE06": 4.39, "DD-r²SCAN": 4.67, "HISS": 4.66, "r²SCAN": 3.54}, "barrier_rests_on_an_extended_curve_in": "HSE06, DD-r²SCAN, HISS and r²SCAN", "barrier_on_the_curves_eV": {"r²SCAN": "over 2.5"}, "Marcus's_barrier_eV": {"HSE06": 2.15, "DD-r²SCAN": 2.19, "HISS": 1.78, "r²SCAN": "over 2.5"}, "emitted_light_eV": {"HSE06": 3.08, "DD-r²SCAN": 3.3, "HISS": 3.19, "r²SCAN": 2.87}, "its_width_at_0_K_eV": {"HSE06": 0.55, "DD-r²SCAN": 0.56, "HISS": 0.57, "r²SCAN": 0.47}, "absorbed_light_that_frees_the_carrier_eV": {"HISS": 6.09}, "doubts_on_the_cross_section": "In HSE06 the capture releases over three times its relaxation energy, where one vibration gives far too little, and other routes usually take over. The coupling along the line is very weak, as it is where symmetry forbids it, so other vibrations, or a band just past the edge, may carry the capture.", "direct_multiphonon_cross_section_at_300_K_cm²": {"HSE06": "under 1e-24", "DD-r²SCAN": "under 1e-24", "HISS": "under 1e-24"}, "in_HSE06": {"coupling_eV_per_u½Å": 0.0005, "coupling_taken_at": "Co_Zr(0)", "Sommerfeld_factor_at_300_K": 1.0}}, "hole_capture": {"reaction": "Co_Zr(-1) + h⁺ → Co_Zr(0)", "centre": "attractive", "energy_released_eV": {"HSE06": 0.9, "DD-r²SCAN": 1.34, "HISS": 1.47, "r²SCAN": 0.61}, "barrier_rests_on_an_extended_curve_in": "HSE06 and DD-r²SCAN", "barrier_on_the_curves_eV": {"HSE06": 0.01, "DD-r²SCAN": 0.0, "HISS": 0.0, "r²SCAN": 0.0}, "Marcus's_barrier_eV": {"HSE06": 0.02, "DD-r²SCAN": 0.0, "HISS": 0.0, "r²SCAN": 0.0}, "absorbed_light_that_frees_the_carrier_eV": {"HSE06": 2.21, "DD-r²SCAN": 2.71, "HISS": 2.94, "r²SCAN": 1.28}, "doubts_on_the_cross_section": "A value over 1.3e-14 cm² passes what s-wave scattering allows at 300 K, so it only shows that the capture is very fast.", "direct_multiphonon_cross_section_at_300_K_cm²": {"HSE06": 5.6e-13, "DD-r²SCAN": 6.6e-13, "HISS": 7.8e-13}, "its_range_among_the_hybrids_in_decades": 0.1, "in_HSE06": {"coupling_eV_per_u½Å": 0.041, "coupling_taken_at": "Co_Zr(0)", "Sommerfeld_factor_at_300_K": 13.0, "coefficient_at_300_K_cm³_per_s": 3.6e-06, "cross_section_cm²": {"150 K": 1.2e-12, "450 K": 3.4e-13}, "its_activation_energy_near_300_K_eV": -0.03}}, "agreement_between_methods": {"the_level_lies": {"in the gap's lower half": "HSE06, DD-r²SCAN, HISS and r²SCAN"}, "the_lower_barrier_on_the_curves_is": {"the hole's": "HSE06, DD-r²SCAN, HISS and r²SCAN"}, "the_electron's_capture_is": {"inverted": "HSE06, DD-r²SCAN, HISS and r²SCAN"}, "the_hole's_capture_is": {"not inverted": "HSE06 and r²SCAN", "inverted": "DD-r²SCAN and HISS"}, "range_of_λ_among_the_hybrids_as_percent_of_its_mean": 20}, "atoms_in_HSE06": {"orbital_that_takes_the_carrier": "By Löwdin's projections at x = 0.5 and one k-point, which can make like atoms differ, it has 63% on O5 (mostly p) and 8% on O1 (mostly p), and 3% on the half of the atoms that is furthest from the defect.", "bonds_and_near_distances_that_change_most_Å_from_0_to_-1": ["O2–Co1 2.060 → 2.319", "Zr2–O5 2.264 → 2.074", "O5–Co1 2.139 → 1.962", "O5–Zr1 2.288 → 2.137", "O6–Co1 2.149 → 2.294", "O1–O5 2.71 → 2.84", "Zr2–O8 2.099 → 2.199"], "columns": "atom | place at x = 0, in Å from the defect's middle | move to x = 1, in Å | moments at x = 0 and 1, in μB | Bader charges likewise", "nearest_atoms": ["Co1 | 0.00 0.00 0.00 | -0.11 -0.21 0.09 | 3.19 3.19 | 1.81 1.81", "O1 | -1.61 0.88 -0.07 | 0.00 0.03 -0.01 | 0.29 0.21 | -1.22 -1.26", "O2 | 1.15 1.39 -1.01 | 0.01 0.01 0.00 | 0.08 0.04 | -1.35 -1.35", "O3 | -0.77 -0.90 -1.69 | -0.01 -0.02 0.01 | 0.12 0.13 | -1.28 -1.28", "O4 | 1.52 -1.25 -0.67 | 0.00 -0.03 -0.02 | 0.11 0.10 | -1.36 -1.36", "O5 | -1.10 -1.57 0.95 | 0.02 -0.11 0.01 | 0.88 0.14 | -0.79 -1.29", "O6 | 0.74 1.21 1.62 | -0.02 0.03 0.05 | 0.07 0.05 | -1.35 -1.36", "Zr1 | -0.33 -2.39 2.94 | -0.03 0.05 -0.08 | 0.01 0.01 | 2.72 2.72", "O7 | -1.58 -0.90 3.56 | -0.02 0.01 0.06 | 0.04 0.00 | -1.32 -1.34", "Zr2 | -2.94 -2.86 0.66 | 0.13 0.06 0.01 | 0.01 0.01 | 2.72 2.72", "O8 | -4.44 -3.95 1.64 | 0.03 0.02 0.00 | 0.00 0.00 | -1.38 -1.40"]}, "curves_in_HSE06": {"columns": "x | Q in u½Å | the cell's energy in eV above its own minimum, of Co_Zr(0) | of Co_Zr(-1). Brackets mark a point that the curve leaves out, as one charge's electrons are changing their state there or before it, and a dash one that wasn't obtained.", "points": ["-1.50 | -4.39 | 2.624 | –", "-1.13 | -3.30 | 1.418 | –", "-0.76 | -2.22 | 0.616 | (2.932)", "-0.39 | -1.13 | 0.154 | 1.943", "0.00 | 0.00 | 0.000 | 1.036", "0.25 | 0.73 | 0.059 | 0.595", "0.50 | 1.47 | 0.226 | 0.271", "0.75 | 2.20 | 0.472 | 0.070", "1.00 | 2.93 | (0.703) | 0.000", "1.36 | 3.98 | (0.907) | 0.155", "1.70 | 4.97 | – | 0.620", "2.03 | 5.94 | – | 1.422", "2.35 | 6.90 | – | 2.625"]}, "host_crystal": {"primitive_cell_Å": ["5.1534 0.0000 -0.0098", "0.0000 5.2249 0.0000", "-0.8617 0.0000 5.2606"], "supercell_matrix": [[-1, -2, -1], [1, -2, 1], [-2, 1, 1]], "nearest_image_Å": 12.5, "means_over_directions_in_r²SCAN": {"optical_permittivity": 4.86, "static_permittivity": 20.1, "mean_longitudinal_optical_phonon_meV": 87}, "masses_of_one_band_and_valley_in_HSE06": {"electron": {"density_of_states": 3.1, "harmonic_mean": 1.4}, "hole": {"density_of_states": 3.3, "harmonic_mean": 2.6}}}, "notes_on_the_results": {"notes_with_values_in_HSE06_unless_they_name_another_method": ["In r²SCAN the search's lowest Co_Zr(0) had a net spin of 1 μB, but that method's values here are at HSE06's spin.", "In r²SCAN an atom ended over 0.25 Å from its start, so the values are for another structure than HSE06's."]}, "run_times": ["HSE06 relaxation and search for lower electronic states in our DFT code, 3 runs (144 atoms): 47 to 63 s each on one H200.", "HSE06 in our DFT code: both charges' relaxations, the points of both curves, and the searches for lower electronic states (144 atoms): 377 s on one H200.", "HSE06 relaxation of the perfect supercell, and band edges in the primitive cell, in our DFT code (144 atoms): 16 s on one H200.", "HSE06 electron–phonon couplings with the band edges in our DFT code (144 atoms): 198 s on one H200.", "DD-r²SCAN in our DFT code: both charges' relaxations, the points of both curves, and the searches for lower electronic states (144 atoms): 448 s on one H200.", "DD-r²SCAN relaxation of the perfect supercell, and band edges in the primitive cell, in our DFT code (144 atoms): 24 s on one H200.", "HISS in our DFT code: both charges' relaxations, the points of both curves, and the searches for lower electronic states (144 atoms): 366 s on one H200.", "HISS relaxation of the perfect supercell, and band edges in the primitive cell, in our DFT code (144 atoms): 33 s on one H200.", "r²SCAN in our DFT code: both charges' relaxations, the points of both curves, and the searches for lower electronic states (144 atoms): 1,371 s on 32 vCPUs (Intel Xeon).", "r²SCAN relaxation of the perfect supercell, and band edges in the primitive cell, in our DFT code (144 atoms): 12 s on 32 vCPUs (AMD EPYC)."]}